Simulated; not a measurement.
{"formula": "MgAgSb", "space_group": "I-4c2", "property": "self-trapping of a carrier as a small polaron", "of": {"carrier": "hole"}, "method": {"name": "r²SCAN supercell at one k-point, searched from several distortions in PBEsol, with the carrier's self-interaction avoided by taking its energy from an orbital of the distorted, neutral cell and its forces from a run with a twentieth of it", "program": "VASP 6.6.1, with our DFT code for the permittivities", "known_error": "In 34 cases in oxides and halides, of which only three were free holes, it agreed with measurement on whether a carrier traps itself."}, "notes": ["A starting distortion around a single atom was calculated for Sb and Ag, and for no other element.", "Only a few of the crystal's bonds and sites were distorted, so a trap elsewhere isn't ruled out.", "The values leave out spin–orbit coupling."], "caution": "Some of these results are doubtful; see the notes after them.", "structure": {"cell": {"a": 9.221, "c": 12.653}, "sites": [["Mg", "16i", 0.0276, 0.2809, 0.1133], ["Ag", "4a", 0, 0, 0.25], ["Ag", "4b", 0, 0, 0], ["Ag", "8e", 0.2801, 0.2801, 0.25], ["Sb", "16i", 0.0267, 0.2661, 0.3832]], "relaxed_in": "r²SCAN", "starting_structure": "a measured one from the Crystallography Open Database"}, "values": {"trapping_energy_eV": 0.0}, "ground_state": {"method": "r²SCAN", "program": "our DFT code", "energy_above_hull_meV_per_atom": 23, "magnetic_order": "none"}, "notes_on_the_results": {"notes": ["The supercell has 96 atoms, and its images lie 13.0 Å apart. In that cell, at one mean-value k-point, away from Γ, VASP relaxed four starting distortions with PBEsol, in which none bound the hole, and then the likeliest of them with r²SCAN. In r²SCAN, at that k-point, the undistorted cell's highest filled orbital is 62% on Sb and 36% on Ag, counting only what lies within spheres about the atoms.", "No self-trapped hole was found. From the likeliest starting structure it spread too far to count as localised in both functionals, even when the forces that it exerts on the atoms were artificially increased. So the trapping energy is given as 0. A large polaron, wider than the cell, isn't ruled out.", "Another form of this crystal is 3 meV per atom lower, so this one may be unstable to a distortion that this supercell can't hold.", "The remaining notes are on the crystal's structure and ground state.", "In r²SCAN, a gap as narrow as this crystal's is often half the real one, or less."]}, "run_times": {"this_property": ["Our DFT code, r²SCAN single point (24 atoms, 16 k-points): 24 s on 4 vCPUs (Intel Xeon).", "Our DFT code, r²SCAN DFPT Γ-point phonons, permittivity and Born charges with their ground state (24 atoms, 75 k-points, 8×8×8 k-mesh for the density and further k-points of its own for the field's response): 21 min on 16 vCPUs (Intel Xeon)."]}}